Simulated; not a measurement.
{"subject": "A step of wet etching: the Si–Ge bond of Si(OSiH₃)(GeH₃)₂–GeH₃, attacked in water by HF₂⁻, with 3 further water molecules", "context": "The cluster is a free molecule that stands for one site of SiGe under its native oxide, with no lattice to hold it. The etchant is met in buffered and dilute HF. Clusters and etchants are crossed systematically, so this needn't be a workable etch, and one step's rate isn't a film's etch rate.", "cluster_smiles": "[SiH3]O[Si:1]([GeH3])([GeH3])[GeH3:2]", "etchant_smiles": "[F-:3].F", "numbered_atoms": "1 is the centre, 2 leaves it, and 3 or an atom like it attacks. Protons on N, O, S and halogens are free to move, so the names are of the starting forms.", "total_charge": -1, "method": {"search": "A learned potential (OrbMol-v2), with a correction for the solvent that we fitted to DFT, searched at random for the complexes, intermediates and saddles, with protons passing directly or by way of the other molecules. It kept only paths on which the named etchant breaks the named bond, though a water may bind the centre too, and which leave the cluster's other bonds whole. So an attack by another of the molecules, on another bond or on a capping group may be faster. Most of that search ran on a quicker network that we taught to copy the potential, which then refined the lowest. All structures are closed shells, so no path by way of radicals, or of the solid's own electrons and holes, was searched.", "structures_and_vibrations": "B3LYP-D4 in PySCF, in a C-PCM continuum of water with SMD's radii (but at least 2 Å for metals), then converged the lowest candidates, followed each saddle downhill to both its ends by relaxations in short steps, and gave the vibrations, by differences of its forces. Its basis is def2-SVP on H to F, and def2-TZVP on heavier atoms without the main groups' f functions, with diffuse functions on N, chalcogens and halogens. Every structure, vibration and energy here is from DFT or beyond. ", "energies": "Final energies are single points by PySCF, in the def2-TZVPD basis with density fitting, in SMD's continuum of water at 25 °C, with SMD18's radii for Br and I and at least 2 Å for each metal. Elements past Kr have def2's scalar-relativistic core potentials, and there is no other relativity, no spin–orbit coupling and no counterpoise correction. The second continuum is C-PCM, with 1.2 times the van der Waals radii (1.32 Å for H, and at least 2.4 Å for metals) and no surface tensions. The values in a vacuum are on the same structures. There most ions with two or more negative charges don't bind their last electrons, which only the basis holds in. CCSD(T) is a composite estimate of its basis limit in a vacuum, with ωB97M-V's solvation energy added: Hartree–Fock in quadruple zeta, MP2's correlation extrapolated from triple and quadruple zeta (both by PySCF), and Psi4's DLPNO-CCSD(T) less its local MP2 in triple zeta, with its normal cut-offs, but for a tight one on pairs and looser ones on triples. The bases are jun-cc-pV(n+d)Z for H, B to F and Al to Cl, cc-pwCVnZ for the d block, and aug-cc-pwCVnZ less its highest diffuse shell for the heavier p block, with core potentials from Cu on. The d block's outer cores and the heavier p block's d shells are correlated, and other cores are frozen. On 14 small reactions of ours, the local approximation was 0.014 eV (0.6% of their mean size) from canonical CCSD(T) on average, and at most 0.04 eV (3%), and bound every complex a little too weakly.", "charges_and_bond_orders": "Charges, Wiberg's bond orders (both in intrinsic atomic orbitals) and frontier levels are ωB97M-V's in SMD. Atoms are numbered by their lines in that point's own structure, and angles are in degrees.", "free_energies": "A free energy adds to each method's energy the zero-point and thermal terms of a rigid rotor and harmonic oscillator, with Grimme's free-rotor entropy for soft modes, at 1 mol/L. Each state is the lowest arrangement that was found for it, with no symmetry number or entropy of conformers, so values are for one bond. Changes of conformer and of hydrogen bonds, the moves of protons away from an intermediate's centre or within the reactants' and products' complexes, and a metal's uptake of water are all taken to be fast.", "barriers_and_rates": "The barrier is the largest rise in free energy along the path, from the separate reactants, their complex, or any intermediate that is reached before that rise's top. B3LYP-D4, with estimated thermal terms, judges which minima off the path are so reached. But where such a minimum seemed deep enough to raise the barrier, and its way in lay within about 30 kJ/mol of that top, ωB97M-V at 25 °C settles it for all methods. Every method's barrier is along the path that is lowest by ωB97M-V, which needn't be its own lowest. Rates are Eyring's, with no tunnelling or recrossing. The continuum is that of pure water at 25 °C at every temperature, which is a rough stand-in for a hot or concentrated bath, and its own entropy is counted in the energy. Bringing molecules together costs a gas's entropy here, so a barrier from the separate reactants probably grows too fast with temperature, by roughly 15 kJ/mol in 100 K, and these rates give no reliable activation energy."}, "known_errors": "These calculations missed their check against measurements, in every method. On 31 measured rates of molecules in water, ωB97M-V's barriers are 13 kJ/mol (17%) off on average, which is over a hundredfold in rate. It orders 49 of 53 clearly different pairs of molecules' rates rightly, but its differences are about as far off as the measured ones are large. Against 19 etch rates of Si, Ge and their compounds, each taken as one site's barrier, it's 27 kJ/mol (30%) off, and orders only 16 of 21 clear pairs rightly, so it doesn't predict selectivities. Its 22 activation energies are 30 kJ/mol (51%) too low on average. No molecule tested an oxidation, fluoride's attack on Si, or any bond of Si or Ge but Si–O, and nothing tested HfO₂, ZrO₂, a low-k film or any III–V compound but AlN. For bonds of Ge, ωB97M-V rightly makes SiGe slower than Si in TMAH, but with a barrier 40 kJ/mol (46%) too high. That of Ge in H₂O₂ is 57 (83%) too high, which wrongly makes it slower than Si there, though it really etches far faster. In our own tests, three new searches in place of the one, with an earlier and less thorough way of following them up, moved 102 barriers by 4 kJ/mol (6%) on average, 13 of them by over 10, and by at most 26. Converging and vibrating the structures again in a triple-zeta basis on every atom moved 21 smaller cases' barriers by 1.2 kJ/mol (1.4%) on average, and by at most 4. The forces leave out the grid's response. Adding it, on a finer grid, moved 34 structures' free energies by 0.3 kJ/mol on average (0.4% of a typical barrier), and by at most 3.", "separate_reactants": {"about": "The zero of every level is the cluster alone at 1 mol/L, and the etchant together with its waters at 1 mol/L, each in the continuum. The etchant's waters are arranged as in a further search, for forms with fewer hydrogen bonds, whose softer vibrations lower the free energy. ", "cluster": {"centre": "Si3", "centre's_charge": 0.62, "centre's_neighbours": [{"atoms": "Si3–Ge6", "group": "GeH₃, which leaves", "length_ang": 2.398, "bond_order": 0.95, "charge": 0.2}, {"atoms": "Si3–O2", "group": "O(Si)", "length_ang": 1.664, "bond_order": 0.72, "charge": -1.0, "hydrogen_bonds_accepted": 0, "angle_from_the_leaving_atom": 110}, {"atoms": "Si3–Ge4", "group": "GeH₃", "length_ang": 2.397, "bond_order": 0.95, "charge": 0.2, "angle_from_the_leaving_atom": 109}, {"atoms": "Si3–Ge5", "group": "GeH₃", "length_ang": 2.392, "bond_order": 0.96, "charge": 0.22, "angle_from_the_leaving_atom": 110}], "highest_filled_eV": -9.113, "lowest_empty_eV": 0.931}, "etchant_with_its_waters": {"molecules": "HF₂⁻ + 3 H₂O", "highest_filled_eV": -11.33, "imaginary_modes_counted_as_real_per_cm": ["52i"]}}, "mechanism": "associative: the centre takes a new group, and the bond breaks afterwards", "lowest_path_found": [{"point": "the reactants' complex", "molecules": "Ge₃Si₂H₁₂O + HF₂⁻ + 3 H₂O", "free_energy_at_25_C_kJ_per_mol": {"ωB97M-V": 43.2, "PBE0-D3(BJ)": 40.8, "r²SCAN-D4": 38.4, "LC-ωPBE-D3(BJ)": 44.3, "ωB97M-V in C-PCM": 48.5}, "energy_without_thermal_terms_by_ωB97M-V_kJ_per_mol": -31.9, "centre": "Si3", "centre's_charge": 0.59, "centre's_neighbours": [{"atoms": "Si3–Ge6", "group": "GeH₃, which leaves", "length_ang": 2.393, "bond_order": 0.96, "charge": 0.22}, {"atoms": "Si3–O2", "group": "O(Si)", "length_ang": 1.677, "bond_order": 0.71, "charge": -0.99, "hydrogen_bonds_accepted": 1, "angle_from_the_leaving_atom": 109}, {"atoms": "Si3–Ge4", "group": "GeH₃", "length_ang": 2.399, "bond_order": 0.95, "charge": 0.2, "angle_from_the_leaving_atom": 109}, {"atoms": "Si3–Ge5", "group": "GeH₃", "length_ang": 2.397, "bond_order": 0.95, "charge": 0.2, "angle_from_the_leaving_atom": 110}]}, {"point": "saddle 1", "what": "Between the two ends of its descents, Si3–F7 forms, H24 moves from O10 to F8 and H28 moves from F7 to O10.", "unstable_mode_per_cm": "274i", "that_mode_mostly_changes": ["F8–H24", "F7–H28", "O10–H24", "O10–H28"], "free_energy_at_25_C_kJ_per_mol": {"ωB97M-V": 57.3, "PBE0-D3(BJ)": 61.7, "r²SCAN-D4": 51.2, "LC-ωPBE-D3(BJ)": 60.2, "ωB97M-V in C-PCM": 56.0}, "energy_without_thermal_terms_by_ωB97M-V_kJ_per_mol": -11.0, "centre": "Si3", "centre's_charge": 0.6, "centre's_neighbours": [{"atoms": "Si3–Ge6", "group": "GeH₃, which leaves", "length_ang": 2.389, "bond_order": 0.96, "charge": 0.23}, {"atoms": "Si3–O2", "group": "O(Si)", "length_ang": 1.706, "bond_order": 0.64, "charge": -1.0, "hydrogen_bonds_accepted": 1, "angle_from_the_leaving_atom": 102}, {"atoms": "Si3–Ge4", "group": "GeH₃", "length_ang": 2.39, "bond_order": 0.95, "charge": 0.22, "angle_from_the_leaving_atom": 121}, {"atoms": "Si3–Ge5", "group": "GeH₃", "length_ang": 2.394, "bond_order": 0.95, "charge": 0.22, "angle_from_the_leaving_atom": 111}, {"atoms": "Si3–F7", "group": "F", "length_ang": 2.591, "bond_order": 0.09, "charge": -0.67, "hydrogen_bonds_accepted": 1, "angle_from_the_leaving_atom": 78}], "other_changing_bonds": [{"atoms": "F7–H28", "length_ang": 1.262, "bond_order": 0.31}, {"atoms": "F8–H24", "length_ang": 1.196, "bond_order": 0.36}, {"atoms": "O10–H24", "length_ang": 1.156, "bond_order": 0.48}, {"atoms": "O10–H28", "length_ang": 1.11, "bond_order": 0.53}]}, {"point": "intermediate 1", "what": "an adduct", "molecules": "Ge₃Si₂H₁₂OF⁻ + HF + 3 H₂O", "free_energy_at_25_C_kJ_per_mol": {"ωB97M-V": 50.2, "PBE0-D3(BJ)": 57.3, "r²SCAN-D4": 47.3, "LC-ωPBE-D3(BJ)": 59.8, "ωB97M-V in C-PCM": 42.7}, "energy_without_thermal_terms_by_ωB97M-V_kJ_per_mol": -21.1, "centre": "Si3", "centre's_charge": 0.71, "centre's_neighbours": [{"atoms": "Si3–Ge6", "group": "GeH₃, which leaves", "length_ang": 2.4, "bond_order": 0.93, "charge": 0.18}, {"atoms": "Si3–O2", "group": "O(Si)", "length_ang": 1.774, "bond_order": 0.53, "charge": -1.05, "hydrogen_bonds_accepted": 0, "angle_from_the_leaving_atom": 97}, {"atoms": "Si3–Ge4", "group": "GeH₃", "length_ang": 2.397, "bond_order": 0.94, "charge": 0.18, "angle_from_the_leaving_atom": 121}, {"atoms": "Si3–Ge5", "group": "GeH₃", "length_ang": 2.389, "bond_order": 0.94, "charge": 0.21, "angle_from_the_leaving_atom": 118}, {"atoms": "Si3–F8", "group": "F", "length_ang": 1.975, "bond_order": 0.28, "charge": -0.66, "hydrogen_bonds_accepted": 1, "angle_from_the_leaving_atom": 85}]}, {"point": "held point 1", "what": "No lower saddle was found for this part, in which Si3–Ge6 breaks. In its place this is the structure relaxed with Si3–Ge6 held apart, from which DFT falls to the bonded side when it's let go.", "force_left_on_that_bond_eV_per_ang": 0.12, "free_energy_at_25_C_kJ_per_mol": {"ωB97M-V": 65.3, "PBE0-D3(BJ)": 78.3, "r²SCAN-D4": 68.5, "LC-ωPBE-D3(BJ)": 95.3, "ωB97M-V in C-PCM": 67.4}, "energy_without_thermal_terms_by_ωB97M-V_kJ_per_mol": -10.9, "centre": "Si3", "centre's_charge": 1.15, "centre's_neighbours": [{"atoms": "Si3–Ge6", "group": "GeH₃, which leaves", "length_ang": 3.906, "bond_order": 0.05, "charge": -0.4}, {"atoms": "Si3–O2", "group": "O(Si)", "length_ang": 1.649, "bond_order": 0.74, "charge": -0.99, "hydrogen_bonds_accepted": 1, "angle_from_the_leaving_atom": 75}, {"atoms": "Si3–Ge4", "group": "GeH₃", "length_ang": 2.396, "bond_order": 0.93, "charge": 0.18, "angle_from_the_leaving_atom": 71}, {"atoms": "Si3–Ge5", "group": "GeH₃", "length_ang": 2.401, "bond_order": 0.93, "charge": 0.18, "angle_from_the_leaving_atom": 79}, {"atoms": "Si3–F8", "group": "F", "length_ang": 1.645, "bond_order": 0.59, "charge": -0.59, "hydrogen_bonds_accepted": 0, "angle_from_the_leaving_atom": 175}]}, {"point": "intermediate 2", "what": "an intermediate with the bond broken and a new group on the centre", "molecules": "Ge₂Si₂H₉OF + GeH₃⁻ + HF + 3 H₂O", "free_energy_at_25_C_kJ_per_mol": {"ωB97M-V": 57.1, "PBE0-D3(BJ)": 68.4, "r²SCAN-D4": 58.1, "LC-ωPBE-D3(BJ)": 83.9, "ωB97M-V in C-PCM": 53.7}, "energy_without_thermal_terms_by_ωB97M-V_kJ_per_mol": -14.6, "centre": "Si3", "centre's_charge": 1.14, "centre's_neighbours": [{"atoms": "Si3–Ge6", "group": "GeH₃, which leaves", "length_ang": 3.962, "bond_order": 0, "charge": -0.36}, {"atoms": "Si3–O2", "group": "O(Si)", "length_ang": 1.651, "bond_order": 0.73, "charge": -0.99, "hydrogen_bonds_accepted": 1, "angle_from_the_leaving_atom": 70}, {"atoms": "Si3–Ge4", "group": "GeH₃", "length_ang": 2.394, "bond_order": 0.93, "charge": 0.19, "angle_from_the_leaving_atom": 73}, {"atoms": "Si3–Ge5", "group": "GeH₃", "length_ang": 2.4, "bond_order": 0.93, "charge": 0.18, "angle_from_the_leaving_atom": 85}, {"atoms": "Si3–F7", "group": "F", "length_ang": 1.648, "bond_order": 0.59, "charge": -0.6, "hydrogen_bonds_accepted": 0, "angle_from_the_leaving_atom": 170}]}, {"point": "saddle 2", "what": "Between the two ends of its descents, Si3–F7 forms and H25 moves from F7 to O9.", "unstable_mode_per_cm": "82i", "that_mode_mostly_changes": ["Si3–F7", "F7–H25"], "free_energy_at_25_C_kJ_per_mol": {"ωB97M-V": 62.5, "PBE0-D3(BJ)": 79.2, "r²SCAN-D4": 61.7, "LC-ωPBE-D3(BJ)": 95.4, "ωB97M-V in C-PCM": 62.5}, "energy_without_thermal_terms_by_ωB97M-V_kJ_per_mol": -13.2, "centre": "Si3", "centre's_charge": 1.2, "centre's_neighbours": [{"atoms": "Si3–Ge6", "group": "GeH₃, which leaves", "length_ang": 6.61, "bond_order": 0, "charge": -0.37}, {"atoms": "Si3–O2", "group": "O(Si)", "length_ang": 1.649, "bond_order": 0.74, "charge": -1.0, "hydrogen_bonds_accepted": 0, "angle_from_the_leaving_atom": 44}, {"atoms": "Si3–Ge4", "group": "GeH₃", "length_ang": 2.388, "bond_order": 0.92, "charge": 0.18, "angle_from_the_leaving_atom": 87}, {"atoms": "Si3–Ge5", "group": "GeH₃", "length_ang": 2.385, "bond_order": 0.92, "charge": 0.19, "angle_from_the_leaving_atom": 107}, {"atoms": "Si3–F7", "group": "F", "length_ang": 2.344, "bond_order": 0.14, "charge": -0.64, "hydrogen_bonds_accepted": 1, "angle_from_the_leaving_atom": 42}, {"atoms": "Si3–F8", "group": "F", "length_ang": 1.67, "bond_order": 0.54, "charge": -0.62, "hydrogen_bonds_accepted": 0, "angle_from_the_leaving_atom": 140}], "other_changing_bonds": [{"atoms": "F7–H25", "length_ang": 1.293, "bond_order": 0.28}, {"atoms": "O9–H25", "length_ang": 1.088, "bond_order": 0.55}]}, {"point": "intermediate 3", "what": "an intermediate with the bond broken and a new group on the centre", "molecules": "Ge₂Si₂H₉OF₂⁻ + GeH₃⁻ + H₃O⁺ + 2 H₂O", "free_energy_at_25_C_kJ_per_mol": {"ωB97M-V": 58.6, "PBE0-D3(BJ)": 72.6, "r²SCAN-D4": 52.3, "LC-ωPBE-D3(BJ)": 88.6, "ωB97M-V in C-PCM": 56.7}, "energy_without_thermal_terms_by_ωB97M-V_kJ_per_mol": -22.4, "centre": "Si3", "centre's_charge": 1.23, "centre's_neighbours": [{"atoms": "Si3–Ge6", "group": "GeH₃, which leaves", "length_ang": 5.162, "bond_order": 0, "charge": -0.3}, {"atoms": "Si3–O2", "group": "O(Si)", "length_ang": 1.708, "bond_order": 0.65, "charge": -0.97, "hydrogen_bonds_accepted": 1, "angle_from_the_leaving_atom": 50}, {"atoms": "Si3–Ge4", "group": "GeH₃", "length_ang": 2.399, "bond_order": 0.9, "charge": 0.15, "angle_from_the_leaving_atom": 168}, {"atoms": "Si3–Ge5", "group": "GeH₃", "length_ang": 2.4, "bond_order": 0.9, "charge": 0.14, "angle_from_the_leaving_atom": 66}, {"atoms": "Si3–F7", "group": "F", "length_ang": 1.763, "bond_order": 0.43, "charge": -0.64, "hydrogen_bonds_accepted": 1, "angle_from_the_leaving_atom": 87}, {"atoms": "Si3–F8", "group": "F", "length_ang": 1.775, "bond_order": 0.42, "charge": -0.65, "hydrogen_bonds_accepted": 0, "angle_from_the_leaving_atom": 94}]}, {"point": "saddle 3", "what": "Between the two ends of its descents, H29 moves from O9 to O11 and H30 moves from O11 to Ge6.", "unstable_mode_per_cm": "146i", "that_mode_mostly_changes": ["O9–H29", "Ge6–H30", "O11–H29"], "free_energy_at_25_C_kJ_per_mol": {"ωB97M-V": 58.7, "PBE0-D3(BJ)": 72.0, "r²SCAN-D4": 51.8, "LC-ωPBE-D3(BJ)": 87.5, "ωB97M-V in C-PCM": 61.8}, "energy_without_thermal_terms_by_ωB97M-V_kJ_per_mol": -14.9, "centre": "Si3", "centre's_charge": 1.24, "centre's_neighbours": [{"atoms": "Si3–Ge6", "group": "GeH₃, which leaves", "length_ang": 4.868, "bond_order": 0, "charge": -0.3}, {"atoms": "Si3–O2", "group": "O(Si)", "length_ang": 1.678, "bond_order": 0.69, "charge": -1.0, "hydrogen_bonds_accepted": 0, "angle_from_the_leaving_atom": 51}, {"atoms": "Si3–Ge4", "group": "GeH₃", "length_ang": 2.402, "bond_order": 0.89, "charge": 0.14, "angle_from_the_leaving_atom": 168}, {"atoms": "Si3–Ge5", "group": "GeH₃", "length_ang": 2.401, "bond_order": 0.89, "charge": 0.15, "angle_from_the_leaving_atom": 68}, {"atoms": "Si3–F7", "group": "F", "length_ang": 1.797, "bond_order": 0.4, "charge": -0.63, "hydrogen_bonds_accepted": 1, "angle_from_the_leaving_atom": 90}, {"atoms": "Si3–F8", "group": "F", "length_ang": 1.763, "bond_order": 0.43, "charge": -0.66, "hydrogen_bonds_accepted": 0, "angle_from_the_leaving_atom": 91}], "other_changing_bonds": [{"atoms": "Ge6–H30", "length_ang": 2.116, "bond_order": 0.28}, {"atoms": "O9–H29", "length_ang": 1.334, "bond_order": 0.32}, {"atoms": "O11–H29", "length_ang": 1.115, "bond_order": 0.52}, {"atoms": "O11–H30", "length_ang": 1.064, "bond_order": 0.6}]}, {"point": "the products' complex", "molecules": "Ge₂Si₂H₉OF₂⁻ + GeH₄ + 3 H₂O", "free_energy_at_25_C_kJ_per_mol": {"ωB97M-V": -70.0, "PBE0-D3(BJ)": -37.4, "r²SCAN-D4": -59.1, "LC-ωPBE-D3(BJ)": -49.8, "ωB97M-V in C-PCM": -70.6}, "energy_without_thermal_terms_by_ωB97M-V_kJ_per_mol": -141.5, "centre": "Si3", "centre's_charge": 1.23, "centre's_neighbours": [{"atoms": "Si3–Ge6", "group": "GeH₄, which leaves", "length_ang": 4.32, "bond_order": 0, "charge": 0.38}, {"atoms": "Si3–O2", "group": "O(Si)", "length_ang": 1.691, "bond_order": 0.67, "charge": -0.98, "hydrogen_bonds_accepted": 1}, {"atoms": "Si3–Ge4", "group": "GeH₃", "length_ang": 2.401, "bond_order": 0.9, "charge": 0.15}, {"atoms": "Si3–Ge5", "group": "GeH₃", "length_ang": 2.4, "bond_order": 0.9, "charge": 0.14}, {"atoms": "Si3–F7", "group": "F", "length_ang": 1.775, "bond_order": 0.42, "charge": -0.65, "hydrogen_bonds_accepted": 0}, {"atoms": "Si3–F8", "group": "F", "length_ang": 1.769, "bond_order": 0.43, "charge": -0.63, "hydrogen_bonds_accepted": 1}]}], "barrier": {"at_25_C_kJ_per_mol": {"ωB97M-V": 65.3, "PBE0-D3(BJ)": 79.2, "r²SCAN-D4": 68.5, "LC-ωPBE-D3(BJ)": 95.4, "ωB97M-V in C-PCM": 67.4}, "range_over_the_methods_kJ_per_mol": 30.1, "that_range_as_percent_of_ωB97M-V's_barrier": 46, "by_ωB97M-V_it_runs": "from the separate reactants to held point 1", "its_parts_by_ωB97M-V_kJ_per_mol": {"energy_in_a_vacuum": -63.0, "the_continuum": 52.1, "zero_point_energy": 9.3, "thermal_enthalpy": -6.3, "minus_T_times_entropy": 73.2}, "the_same_rise_by_the_structures'_B3LYP-D4_kJ_per_mol": 92.5}, "rates": [{"celsius": 25, "barrier_by_ωB97M-V_kJ_per_mol": 65.3, "log10_of_the_rate_per_second_with_1_mol_per_L_of_etchant": {"ωB97M-V": 1.3, "PBE0-D3(BJ)": -1.1, "r²SCAN-D4": 0.8, "LC-ωPBE-D3(BJ)": -3.9, "ωB97M-V in C-PCM": 1.0}, "log10_of_the_dilute_rate_constant_from_the_separate_reactants_by_ωB97M-V_L_per_mol_s": 1.3}, {"celsius": 80, "barrier_by_ωB97M-V_kJ_per_mol": 77.7, "log10_of_the_rate_per_second_with_1_mol_per_L_of_etchant": {"ωB97M-V": 1.4, "PBE0-D3(BJ)": -0.7, "r²SCAN-D4": 0.9, "LC-ωPBE-D3(BJ)": -3.1, "ωB97M-V in C-PCM": 1.1}}], "net_reaction": {"about": "That bond's reaction with the neutral reagent, between separate molecules in the continuum with no explicit water, each at 1 mol/L but for water, which is pure. Against eight measured equilibria, ωB97M-V's net reactions are 28 kJ/mol (109%) too favourable for the four in which HF replaces a borate's OH, and 6 (47%) off on average for the rest. Against the NBS tables (Wagman et al., J. Phys. Chem. Ref. Data 11, Suppl. 2, 1982), ωB97M-V in SMD hydrates a lone HF 14 kJ/mol (43%) too weakly, and a water 4 kJ/mol (16%) too strongly, which by itself makes the side with HF too high.", "smiles": "F + [SiH3]O[Si]([GeH3])([GeH3])[GeH3] >> F[Si]([GeH3])([GeH3])O[SiH3] + [GeH4]", "free_energy_at_25_C_kJ_per_mol": {"ωB97M-V": -119.1, "PBE0-D3(BJ)": -98.7, "r²SCAN-D4": -115.8, "LC-ωPBE-D3(BJ)": -107.1, "CCSD(T)": -112.6, "ωB97M-V in C-PCM": -119.3}, "energy_without_thermal_terms_by_ωB97M-V_kJ_per_mol": -108.9}, "other_saddles_or_held_points": {"about": "These are the structures' own B3LYP-D4 energies, with no thermal terms, above the reactants' complex. None is on the paths above.", "list": [{"between": ["intermediate 1", "an adduct"], "is_a_saddle": true, "energy_kJ_per_mol": 73.1, "changing_bonds_ang": ["Si–F 2.24", "F–H 1.20", "O–H 1.15"]}, {"between": ["intermediate 3", "an adduct"], "is_a_saddle": true, "energy_kJ_per_mol": 78.2, "changing_bonds_ang": ["Si–Ge 3.12"]}, {"between": ["the products' complex", "intermediate 2"], "is_a_saddle": true, "energy_kJ_per_mol": 101.1, "changing_bonds_ang": ["Ge–H 4.46", "F–H 0.94"]}]}, "starts_in_the_search": 9570, "doubts": ["Some of these results are doubtful; see the notes after them."], "series": ["Si–GeH₃, with GeH₃ or OSiH₃ on the centre, in which what changes is the number of OSiH₃ groups on the centre", "Si(OSiH₃)(GeH₃)₂–GeH₃ with each etchant"], "structures_ang": {"the separate cluster": ["Si 1.829 0.213 2.210", "O 1.259 -0.197 0.722", "Si -0.044 -0.115 -0.310", "Ge -0.592 2.180 -0.731", "Ge 0.579 -1.211 -2.343", "Ge -1.929 -1.213 0.685", "H 1.055 -0.493 3.261", "H 1.708 1.677 2.415", "H 3.252 -0.189 2.279", "H -1.768 2.268 -1.726", "H 0.607 2.945 -1.332", "H -1.011 2.899 0.570", "H 0.948 -2.688 -2.084", "H 1.795 -0.519 -2.996", "H -0.594 -1.173 -3.344", "H -3.136 -1.164 -0.276", "H -1.616 -2.694 0.992", "H -2.340 -0.528 2.007"], "the reactants' complex": ["Si -2.218 -0.579 0.652", "O -0.579 -0.353 0.762", "Si 0.806 -1.295 0.663", "Ge 0.553 -3.232 2.054", "Ge 1.158 -1.991 -1.604", "Ge 2.673 -0.007 1.426", "F -2.974 2.026 -2.079", "F -1.048 1.045 -2.820", "O 1.115 2.055 -1.689", "O -2.330 3.676 0.000", "O 0.072 2.478 0.821", "H -2.629 -1.635 1.608", "H -2.864 0.704 0.997", "H -2.583 -0.994 -0.722", "H 1.864 -4.046 2.038", "H 0.242 -2.837 3.513", "H -0.586 -4.146 1.552", "H 1.662 -0.834 -2.491", "H 2.218 -3.113 -1.632", "H -0.144 -2.544 -2.221", "H 3.097 1.066 0.404", "H 3.865 -0.965 1.637", "H 2.364 0.684 2.770", "H -2.036 1.538 -2.440", "H 1.751 1.329 -1.599", "H 0.329 1.650 -2.136", "H -2.592 3.095 -0.746", "H -1.491 3.278 0.327", "H 0.502 2.388 -0.065", "H -0.197 1.562 1.018"], "saddle 1": ["Si -1.438 3.296 0.808", "O -1.158 1.773 0.247", "Si 0.113 0.856 -0.429", "Ge 1.338 0.098 1.478", "Ge 1.431 2.354 -1.752", "Ge -1.068 -0.681 -1.827", "F 2.030 -0.621 -1.353", "F 0.282 -3.771 0.446", "O -2.952 -0.241 1.316", "O 1.807 -2.975 -1.157", "O -1.308 -2.369 2.029", "H -0.197 3.870 1.387", "H -1.909 4.173 -0.291", "H -2.485 3.212 1.854", "H 0.592 0.494 2.779", "H 2.716 0.799 1.523", "H 1.595 -1.417 1.538", "H 2.894 2.423 -1.265", "H 0.864 3.796 -1.692", "H 1.448 1.938 -3.238", "H -1.223 -2.090 -1.228", "H -2.492 -0.132 -2.088", "H -0.376 -0.825 -3.199", "H 1.059 -3.342 -0.356", "H -2.385 0.474 0.972", "H -2.333 -0.980 1.517", "H 2.681 -3.334 -0.939", "H 1.909 -1.872 -1.229", "H -0.729 -2.049 2.737", "H -0.705 -2.856 1.412"], "intermediate 1": ["Si -1.831 -1.692 2.769", "O -2.249 -0.582 1.654", "Si -1.549 0.368 0.330", "Ge -0.189 1.678 1.807", "Ge -3.634 1.269 -0.409", "Ge -0.622 -1.485 -0.880", "F 2.263 -0.049 -3.369", "F -0.830 1.468 -1.144", "O 3.749 -1.542 -1.621", "O 3.050 0.317 0.297", "O 1.680 1.522 -1.695", "H -0.480 -2.259 2.501", "H -2.810 -2.812 2.772", "H -1.815 -1.097 4.133", "H -1.088 2.562 2.713", "H 0.840 2.628 1.153", "H 0.595 0.765 2.787", "H -3.648 2.817 -0.337", "H -4.860 0.781 0.407", "H -3.924 0.917 -1.890", "H 0.898 -1.667 -0.653", "H -0.813 -1.353 -2.410", "H -1.276 -2.830 -0.461", "H 0.702 1.505 -1.482", "H 3.219 -1.108 -2.326", "H 3.283 -2.372 -1.437", "H 3.391 -0.394 -0.300", "H 3.836 0.794 0.603", "H 1.965 0.674 -2.627", "H 2.147 1.177 -0.886"], "held point 1": ["Si 1.678 -1.521 1.758", "O 1.530 -0.191 0.772", "Si 1.902 0.409 -0.719", "Ge -0.024 1.407 -1.735", "Ge 3.175 -1.127 -2.055", "Ge -0.775 -2.360 -1.368", "F -3.812 1.251 0.525", "F 2.926 1.652 -0.387", "O -0.440 1.403 2.265", "O -1.951 3.298 0.925", "O -2.389 -0.336 1.631", "H 0.507 -1.547 2.658", "H 2.920 -1.375 2.555", "H 1.749 -2.755 0.949", "H 0.022 2.944 -1.558", "H -0.021 1.101 -3.245", "H -1.332 0.889 -1.119", "H 3.247 -2.521 -1.407", "H 4.617 -0.591 -2.214", "H 2.548 -1.253 -3.455", "H -1.108 -2.116 0.192", "H -2.254 -1.951 -1.846", "H -1.117 -3.930 -1.276", "H -3.216 0.532 0.971", "H -1.624 0.237 1.926", "H -0.851 2.145 1.759", "H -1.547 3.543 0.077", "H -2.666 2.672 0.687", "H 0.301 1.085 1.719", "H -1.994 -0.996 1.017"], "intermediate 2": ["Si 0.212 2.694 -0.940", "O -0.658 1.566 -0.085", "Si -1.950 0.544 -0.194", "Ge -1.450 -1.624 0.693", "Ge -3.062 0.651 -2.317", "Ge 1.101 -0.899 -2.269", "F -3.021 1.197 0.875", "F 2.919 -2.248 1.828", "O 1.028 -1.268 3.598", "O 2.877 -0.246 0.527", "O 1.169 1.092 2.147", "H 1.567 2.751 -0.354", "H 0.274 2.321 -2.369", "H -0.453 4.012 -0.799", "H -2.138 -2.685 -0.188", "H -2.008 -1.755 2.127", "H 0.060 -1.902 0.718", "H -2.255 1.483 -3.330", "H -3.266 -0.767 -2.881", "H -4.451 1.309 -2.148", "H 1.043 -0.385 -3.785", "H 0.809 -2.430 -2.641", "H -0.444 -0.565 -1.974", "H 2.914 -1.386 1.223", "H 1.709 -1.722 3.058", "H 1.426 -1.179 4.477", "H 2.406 -0.403 -0.344", "H 2.267 0.336 1.059", "H 0.388 1.205 1.576", "H 0.988 0.302 2.709"], "saddle 2": ["Si -0.687 -0.456 1.876", "O -0.953 1.172 2.025", "Si -0.933 2.506 1.054", "Ge 1.200 2.999 0.101", "Ge -2.943 2.860 -0.180", "Ge 0.664 -3.877 0.421", "F -0.806 0.897 -0.646", "F -1.045 3.682 2.234", "O 0.752 -0.303 -1.989", "O -0.316 -2.612 -2.530", "O 2.843 -1.011 -0.575", "H 0.625 -0.711 1.252", "H -0.675 -0.976 3.266", "H -1.781 -1.117 1.132", "H 2.173 1.820 0.320", "H 1.851 4.254 0.732", "H 1.099 3.247 -1.418", "H -3.798 1.575 -0.216", "H -3.822 3.982 0.428", "H -2.636 3.263 -1.638", "H -0.056 -3.367 1.759", "H 2.084 -3.223 0.815", "H 1.047 -5.313 1.018", "H 3.006 -0.328 0.096", "H 0.055 0.253 -1.364", "H 0.306 -1.183 -2.238", "H -0.101 -3.105 -1.684", "H -1.286 -2.576 -2.556", "H 1.561 -0.548 -1.432", "H 2.573 -1.803 -0.063"], "intermediate 3": ["Si -2.799 0.810 0.676", "O -1.429 0.793 -0.274", "Si -0.061 1.809 -0.153", "Ge -0.223 4.009 -1.096", "Ge 1.802 0.934 1.082", "Ge -0.658 -3.092 1.355", "F 0.566 1.157 -1.667", "F -0.706 2.471 1.362", "O 1.233 -1.393 -2.311", "O -1.124 -1.597 -1.397", "O 2.672 -2.553 -0.289", "H -2.519 0.426 2.077", "H -3.470 2.129 0.626", "H -3.693 -0.209 0.075", "H 0.141 4.109 -2.598", "H 0.701 5.007 -0.354", "H -1.658 4.576 -0.947", "H 2.990 0.446 0.215", "H 2.382 1.977 2.069", "H 1.366 -0.273 1.948", "H 0.885 -3.381 1.662", "H -1.179 -4.519 1.824", "H -0.946 -2.329 2.718", "H 2.005 -2.834 0.370", "H -0.173 -1.597 -1.823", "H 1.795 -1.800 -1.602", "H -1.027 -2.169 -0.498", "H -1.258 -0.655 -1.067", "H 1.245 -0.429 -2.131", "H 3.141 -1.822 0.145"], "saddle 3": ["Si -2.107 0.247 1.629", "O -1.163 0.420 0.292", "Si -0.369 1.738 -0.377", "Ge -1.691 3.358 -1.558", "Ge 2.021 1.876 -0.186", "Ge 1.458 -2.087 2.016", "F -0.223 0.849 -1.931", "F -0.493 2.654 1.125", "O 0.279 -1.739 -2.105", "O -1.236 -3.118 -0.343", "O 2.456 -1.856 -0.990", "H -3.193 1.261 1.643", "H -2.722 -1.101 1.558", "H -1.333 0.353 2.888", "H -0.857 4.095 -2.638", "H -2.317 4.465 -0.671", "H -2.865 2.695 -2.325", "H 2.525 1.440 1.212", "H 2.828 1.046 -1.221", "H 2.499 3.340 -0.366", "H 1.313 -0.847 2.995", "H 1.975 -3.123 3.108", "H -0.078 -2.529 2.100", "H 2.885 -0.985 -1.097", "H 0.024 -0.784 -2.060", "H -0.342 -2.219 -1.493", "H -0.814 -2.930 0.519", "H -2.143 -2.787 -0.246", "H 1.477 -1.802 -1.521", "H 2.204 -1.929 0.042"], "the products' complex": ["Si -0.702 -0.654 -2.342", "O -0.204 -0.157 -0.843", "Si -1.055 0.625 0.392", "Ge -2.043 -0.817 2.039", "Ge -1.269 3.014 0.314", "Ge 2.377 2.009 -1.836", "F -2.562 0.512 -0.538", "F 0.428 0.772 1.345", "O -0.229 -3.801 -0.013", "O 1.823 -1.925 -0.029", "O 1.928 -1.060 2.644", "H -1.798 -1.648 -2.266", "H 0.474 -1.298 -2.972", "H -1.127 0.493 -3.178", "H -2.483 -2.159 1.393", "H -1.131 -1.189 3.234", "H -3.334 -0.213 2.646", "H -0.003 3.800 0.736", "H -2.405 3.494 1.255", "H -1.660 3.521 -1.097", "H 3.401 2.981 -2.454", "H 0.963 2.581 -2.017", "H 2.481 0.650 -2.549", "H 1.350 -0.354 2.282", "H -0.964 -3.309 0.384", "H 1.222 -1.200 -0.305", "H 2.684 1.835 -0.341", "H 1.977 -1.743 0.924", "H 1.337 -1.595 3.196", "H 0.523 -3.162 -0.005"]}, "notes_on_the_results": {"doubts": ["The highest point of the climb is held point 1, and no saddle, so the barrier is only a rough one."]}, "run_times": ["search by a learned potential (OrbMol-v2) plus a model of solvation (30 atoms): 861 s on 32 vCPUs (AMD EPYC).", "convergence of saddles, with the descents to their ends, by B3LYP-D4 in C-PCM water, in PySCF, 7 runs (30 atoms): 644 to 1,521 s each on 16 vCPUs (AMD EPYC, Intel Xeon).", "relaxation of the lowest candidates by B3LYP-D4 in C-PCM water, in PySCF, 7 runs (30 atoms): 59 to 951 s each on 16 vCPUs (AMD EPYC, Intel Xeon).", "vibrations by B3LYP-D4 in C-PCM water, in PySCF, 9 runs (30 atoms): 896 to 1,643 s each on 32 vCPUs (AMD EPYC).", "def2-TZVPD single points in PySCF, in four functionals in SMD water, and in ωB97M-V also in C-PCM and a vacuum, 12 runs (30 atoms): 675 to 1,237 s each on 8 vCPUs (AMD EPYC, Intel Xeon).", "search by a learned potential (OrbMol-v2) plus a model of solvation, 3 runs (12 to 18 atoms): 123 to 333 s each on 16 vCPUs (AMD EPYC, Intel Xeon).", "relaxation of the lowest candidates by B3LYP-D4 in C-PCM water, in PySCF, 2 runs (15 to 18 atoms): 198 to 275 s each on 8 vCPUs (AMD EPYC).", "vibrations by B3LYP-D4 in C-PCM water, in PySCF, 2 runs (15 to 18 atoms): 197 to 341 s each on 16 vCPUs (AMD EPYC).", "relaxation of the lowest candidates by B3LYP-D4 in C-PCM water, in PySCF, 3 runs (2 to 12 atoms): 12 to 105 s each on 4 vCPUs (AMD EPYC).", "vibrations by B3LYP-D4 in C-PCM water, in PySCF, 3 runs (2 to 12 atoms): 7 to 189 s each on 4 vCPUs (AMD EPYC).", "search by a learned potential (OrbMol-v2) plus a model of solvation, 2 runs (2 to 5 atoms): 11 to 15 s each on 4 vCPUs (AMD EPYC).", "def2-TZVPD single points in PySCF, in four functionals in SMD water, and in ωB97M-V also in C-PCM and a vacuum, 5 runs (2 to 18 atoms): 11 to 276 s each on 4 vCPUs (AMD EPYC, Intel Xeon)."]}